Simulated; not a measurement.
{"formula": "Ba2MgBi2", "space_group": "Cmc2_1", "property": "point defect", "of": {"defect": "La on Ba's site", "site": ["Ba", "4a", 0, 0.0325, 0]}, "method": {"name": "r²SCAN+rVV10 supercell at one k-point, searched from several starting structures in PBEsol, corrected for its size, and set against HSE06's band edges", "program": "VASP 6.6.1, with our DFT code for the band edges and the permittivity, and pydefect 0.10.1 for the correction"}, "notes": ["Charges from +1 to −1 were calculated, in a supercell of 50 atoms whose images lie 12.9 Å apart. There, at one mean-value k-point, away from Γ, VASP relaxed eleven defect structures with PBEsol, and then, with r²SCAN+rVV10, the best at each charge that the defect held. A relaxation stops, often at its first step in the second functional, once it is predicted to gain under 4 meV more in the first or 8 meV in the second, and that gain is counted. One that runs out of steps may have up to 50 meV left. The size correction (after Kumagai and Oba) uses a static permittivity of 16.1 to 16.4 by axis. Of two sites it is on the one that is lowest at a charge of +1, by 0.42 eV in PBEsol. Its other charges were started only there, and on another site its levels may differ.", "Only the nearest neighbours are listed, so longer bonds may be left out.", "The remaining notes are on the crystal's structure and ground state.", "The ground state's two gaps alone don't show whether spin–orbit coupling has inverted the bands.", "Without spin–orbit coupling, the gap in r²SCAN+rVV10 of a compound of Pb, Bi or Po can be far wider than the real one, as it is in PbTe and Bi₂Te₃.", "With spin–orbit coupling a gap in r²SCAN+rVV10 is usually too narrow, unless the bands are inverted, so it needn't be nearer the real one than the gap without."], "caution": "Some of these results are doubtful; see the notes after them.", "values": {"host_band_gap_eV": 0.95, "stable_charges": [1, 0], "further_charges_may_be_stable": true, "transition_levels": [{"charges": "+1/0", "above_valence_band_eV": 0.94, "below_conduction_band_eV": 0.01, "kind": "shallow donor"}], "formation_energy_with_fermi_level_at_valence_band_top_eV": {"+1": -0.53, "0": 0.41}, "formation_energy_with_fermi_level_in_mid_gap_eV": -0.06, "growth_for_these_energies": {"favours_the_defect": "most", "chemical_potentials_from_elements_at_0_K_eV": {"La": -1.1, "Ba": -1.05}, "in_equilibrium_with": ["elemental Mg", "solid LaBi from the Materials Project"]}}, "structure": {"cell": {"a": 4.996, "b": 18.659, "c": 8.538}, "sites": [["Ba", "4a", 0, 0.0325, 0], ["Ba", "4a", 0, 0.205, 0.3254], ["Mg", "4a", 0, 0.4076, 0.148], ["Bi", "4a", 0, 0.1686, 0.7278], ["Bi", "4a", 0, 0.4372, 0.7929]], "relaxed_in": "r²SCAN+rVV10", "starting_structure": "a calculated one from the Open Quantum Materials Database"}, "ground_state": {"method": "r²SCAN+rVV10", "program": "our DFT code", "energy_above_hull_meV_per_atom": 0, "magnetic_order": "none"}, "notes_on_the_results": {"notes": ["Aligned by the mean electrostatic potential, HSE06's valence-band top lies 0.16 eV below r²SCAN+rVV10's, and its conduction-band bottom level with r²SCAN+rVV10's, whose gap is 0.79 eV with the supercell's settings. These values leave out spin–orbit coupling, which narrows the ground state's gap by 0.42 eV. Unless it is said below, a deep level stays put while those edges move, so its depth changes by that edge's shift.", "The level (+1/0) is shallow: no deeper state of its electron was found by a search that began in PBEsol, and a hydrogen-like model with a calculated band mass of 0.16 free-electron masses binds it by under 0.01 eV.", "At a charge of +1, it has 5 Bi at 3.26 to 3.46 Å and 4 Mg at 3.58 to 4.08 Å, where Ba had 5 Bi at 3.44 to 3.58 Å and 4 Mg at 3.64 to 4.06 Å.", "Where La has a partly filled d or f shell, its levels are less sure, since r²SCAN misplaces such a shell. At a charge of −1 the extra electrons spread widely from each of the search's usual starting structures that settled in PBEsol, whose conduction band lies too low. So four distorted starting structures were relaxed again at a k-point where that band lies 0.18 eV higher. None gave a settled structure with those electrons localised in the gap. A DX centre isn't ruled out.", "With the Fermi level less than 0.53 eV above the valence-band top its energy is below zero, so it would form until it had pushed the Fermi level back.", "Another form of this crystal is 3 meV per atom lower, so this one may be unstable to a distortion that this supercell can't hold."], "on_the_method": {"known_error": "Twenty donors' levels were 0.15 eV from measured ones on average, but the seven deeper than 0.1 eV were 0.4 off and the worst 1.4; formation energies were 0.5 eV off for Schottky and Frenkel pairs, nearly all in halides, and a like calculation of neutral oxygen vacancies was 0.8 eV off."}}, "run_times": {"this_property": ["Our DFT code, r²SCAN single point, 2 runs (10 atoms): 17 s (24 k-points) and 34 s (144 k-points) on 4 vCPUs (AMD EPYC).", "Our DFT code, r²SCAN single point with band energies (10 atoms, 60 k-points, bands at 102 k-points): 25 s on 16 vCPUs (AMD EPYC).", "Our DFT code, r²SCAN single point with band energies (10 atoms, 60 k-points, bands at 11 k-points): 23 s on 4 vCPUs (AMD EPYC).", "Our DFT code, HSE06 single point with band energies (10 atoms, 48 k-points, bands at 2 k-points): 2.0 min on 32 vCPUs (AMD EPYC).", "Our DFT code, r²SCAN single point with band energies (10 atoms, 48 k-points, bands at 4 k-points): 14 s on 4 vCPUs (Intel Xeon).", "Our DFT code, r²SCAN DFPT Γ-point phonons, permittivity and Born charges with their ground state (10 atoms, 60 k-points, 540-point k-mesh for the density and further k-points of its own for the field's response): 3.2 min on 16 vCPUs (AMD EPYC).", "pydefect, finite-size charge corrections, 10 runs: 2 to 3 s each on 4 vCPUs (AMD EPYC), summing to 21 s.", "Its runs, timed or not, include those on the perfect crystal, and any on an element, but not those behind its hull of competing phases."]}}